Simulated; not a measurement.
{"series": "Permittivity and gap: rock-salt MgO with n times 1 Zr for Mg and 1 Mg vacancy, in the lowest arrangement found, stress-free", "what_changes": "the share", "about": "These values are gathered from the members' own records, and the series may have further members that aren't given here. A pair of members is compared in the methods that have both. The methods disagree on it if two put it in opposite orders, each by more than any stated margin, and it's otherwise too close to tell if one is within that margin. Signs are counted likewise. A percentage is null where the mean size is within the margin. Agreement between methods doesn't show that they're right.", "quantities": [{"quantity": "1000 over the mean static permittivity", "methods_and_checks": [{"for": ["n = 0"], "about": "DFT in VASP at 0 K, in small ordered cells, from structures that the learned potential PET-MAD proposed. Each functional has its own relaxations. Of the checks against measurements that bear on such cells, r²SCAN+rVV10 passed 2 and missed none, as the members' records say. Measured films of about Mg₁₃Be₃O₁₆ have a permittivity of 18 (Lee and others), nearly twice MgO's, which this method misses: r²SCAN+rVV10 gives about 9.6, against MgO's 9.5."}, {"for": ["n = 1 in 16 formula units, Mg₁₄ZrO₁₆", "n = 2 in 16 formula units, Mg₁₂Zr₂O₁₆"], "about": "DFT in VASP at 0 K, in small ordered cells, from structures that the learned potential PET-MAD proposed. Each functional has its own relaxations. Of the checks against measurements that bear on such cells, r²SCAN+rVV10 passed 2 and missed 1, as the members' records say. It missed the check of changes with doping and alloying. A doped cell is one arrangement in one shape of cell, either of which can decide the sign of a change. Measured films of about Mg₁₃Be₃O₁₆ have a permittivity of 18 (Lee and others), nearly twice MgO's, which this method misses: r²SCAN+rVV10 gives about 9.6, against MgO's 9.5."}], "members": [{"member": "n = 0", "r²SCAN+rVV10": 105.7, "PBEsol": 99.1, "LDA": 106.3}, {"member": "n = 1 in 16 formula units, Mg₁₄ZrO₁₆", "r²SCAN+rVV10": 88.6, "PBEsol": 83.1, "LDA": 88.8}, {"member": "n = 2 in 16 formula units, Mg₁₂Zr₂O₁₆", "r²SCAN+rVV10": 78.3, "PBEsol": 73.5, "LDA": 78.9}], "agreement": {"margin": 0.8, "all methods": {"on_each_member's_sign": {"agree": 3, "disagree": 0}, "on_each_pair's_order": {"agree": 3, "disagree": 0}}, "PBEsol against r²SCAN+rVV10": {"on_each_member's_sign": {"agree": 3, "disagree": 0}, "on_each_pair's_order": {"agree": 3, "disagree": 0}, "mean_difference": -5.63, "mean_absolute_difference_as_percent_of_the_mean_size": 6.2, "mean_absolute_difference_in_changes_between_members_as_percent_of_their_mean_size": 6.6}, "LDA against r²SCAN+rVV10": {"on_each_member's_sign": {"agree": 3, "disagree": 0}, "on_each_pair's_order": {"agree": 3, "disagree": 0}, "mean_difference": 0.467, "mean_absolute_difference_as_percent_of_the_mean_size": 0.5, "mean_absolute_difference_in_changes_between_members_as_percent_of_their_mean_size": 1.5}}}, {"quantity": "the permittivity between fields of ±1 MV/cm along the most polarisable axis", "methods_and_checks": [{"for": ["n = 0"], "about": "DFT in VASP at 0 K, in small ordered cells, from structures that the learned potential PET-MAD proposed. Each functional has its own relaxations. For such cells it has no check against measurements."}, {"for": ["n = 1 in 16 formula units, Mg₁₄ZrO₁₆", "n = 2 in 16 formula units, Mg₁₂Zr₂O₁₆"], "about": "DFT in VASP at 0 K, in small ordered cells, from structures that the learned potential PET-MAD proposed. Each functional has its own relaxations. For such cells it has no check against measurements. A doped cell is one arrangement in one shape of cell, either of which can decide the sign of a change."}], "members": [{"member": "n = 0", "r²SCAN+rVV10": 9.47, "PBEsol": 10.1, "LDA": 9.4}, {"member": "n = 1 in 16 formula units, Mg₁₄ZrO₁₆", "r²SCAN+rVV10": 11.5, "PBEsol": 12.2, "LDA": 11.4}, {"member": "n = 2 in 16 formula units, Mg₁₂Zr₂O₁₆", "r²SCAN+rVV10": 13.9, "PBEsol": 14.7, "LDA": 13.7}], "agreement": {"margin": 0.4, "all methods": {"on_each_member's_sign": {"agree": 3, "disagree": 0}, "on_each_pair's_order": {"agree": 3, "disagree": 0}}, "PBEsol against r²SCAN+rVV10": {"on_each_member's_sign": {"agree": 3, "disagree": 0}, "on_each_pair's_order": {"agree": 3, "disagree": 0}, "mean_difference": 0.71, "mean_absolute_difference_as_percent_of_the_mean_size": 6.1, "mean_absolute_difference_in_changes_between_members_as_percent_of_their_mean_size": 3.8}, "LDA against r²SCAN+rVV10": {"on_each_member's_sign": {"agree": 3, "disagree": 0}, "on_each_pair's_order": {"agree": 3, "disagree": 0}, "mean_difference": -0.123, "mean_absolute_difference_as_percent_of_the_mean_size": 1.1, "mean_absolute_difference_in_changes_between_members_as_percent_of_their_mean_size": 2.9}}}, {"quantity": "the gap, in eV", "methods_and_checks": [{"for": ["n = 0"], "about": "DFT in VASP at 0 K, in small ordered cells, from structures that the learned potential PET-MAD proposed. Each functional has its own relaxations, but for the hybrids and any G₀W₀, which are on the r²SCAN+rVV10 structures. Of the checks against measurements that bear on such cells, HSE06 passed 1 and missed none, as the members' records say."}, {"for": ["n = 1 in 16 formula units, Mg₁₄ZrO₁₆", "n = 2 in 16 formula units, Mg₁₂Zr₂O₁₆"], "about": "DFT in VASP at 0 K, in small ordered cells, from structures that the learned potential PET-MAD proposed. Each functional has its own relaxations, but for the hybrids and any G₀W₀, which are on the r²SCAN+rVV10 structures. Of the checks against measurements that bear on such cells, HSE06 passed 1 and missed none, as the members' records say. A doped cell is one arrangement in one shape of cell, either of which can decide the sign of a change."}], "members": [{"member": "n = 0", "r²SCAN+rVV10": 5.75, "PBEsol": 4.65, "LDA": 5.04, "HSE06": 6.66, "dielectric-dependent hybrid": 8.11, "G₀W₀": 7.8}, {"member": "n = 1 in 16 formula units, Mg₁₄ZrO₁₆", "r²SCAN+rVV10": 5.45, "PBEsol": 4.54, "LDA": 4.88, "HSE06": 6.5, "dielectric-dependent hybrid": 7.75}, {"member": "n = 2 in 16 formula units, Mg₁₂Zr₂O₁₆", "r²SCAN+rVV10": 4.37, "PBEsol": 3.88, "LDA": 3.86, "HSE06": 5.57, "dielectric-dependent hybrid": 6.68}], "agreement": {"margin": 0.02, "all methods": {"on_each_member's_sign": {"agree": 3, "disagree": 0}, "on_each_pair's_order": {"agree": 3, "disagree": 0}}, "PBEsol against r²SCAN+rVV10": {"on_each_member's_sign": {"agree": 3, "disagree": 0}, "on_each_pair's_order": {"agree": 3, "disagree": 0}, "mean_difference": -0.833, "mean_absolute_difference_as_percent_of_the_mean_size": 16.1, "mean_absolute_difference_in_changes_between_members_as_percent_of_their_mean_size": 44.2}, "LDA against r²SCAN+rVV10": {"on_each_member's_sign": {"agree": 3, "disagree": 0}, "on_each_pair's_order": {"agree": 3, "disagree": 0}, "mean_difference": -0.597, "mean_absolute_difference_as_percent_of_the_mean_size": 11.5, "mean_absolute_difference_in_changes_between_members_as_percent_of_their_mean_size": 14.5}, "HSE06 against r²SCAN+rVV10": {"on_each_member's_sign": {"agree": 3, "disagree": 0}, "on_each_pair's_order": {"agree": 3, "disagree": 0}, "mean_difference": 1.05, "mean_absolute_difference_as_percent_of_the_mean_size": 20.3, "mean_absolute_difference_in_changes_between_members_as_percent_of_their_mean_size": 21.0}, "dielectric-dependent hybrid against r²SCAN+rVV10": {"on_each_member's_sign": {"agree": 3, "disagree": 0}, "on_each_pair's_order": {"agree": 3, "disagree": 0}, "mean_difference": 2.32, "mean_absolute_difference_as_percent_of_the_mean_size": 44.8, "mean_absolute_difference_in_changes_between_members_as_percent_of_their_mean_size": 4.3}}}]}